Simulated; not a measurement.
{"formula": "Ti3Hg", "space_group": "Pm-3m", "property": "plasma frequency and Fermi velocity", "method": {"name": "r²SCAN", "program": "The DFT code and BoltzTraP2 26.3.1", "known_error": "In our tests on 28 metals, its plasma frequencies missed the measured ones by 13% in the median and were mostly too high, most of all in the magnets Fe and FeSn, at 1.7 and 2.6 times the measured."}, "notes": ["BoltzTraP2 interpolated the bands from 110 irreducible k-points. The sums over the Fermi surface are at 300 K, without spin–orbit coupling. The plasma frequency is Drude's, unscreened. All electrons are taken to have one mean free path λ, which isn't calculated. Correlations that make electrons heavier are left out.", "These are the figures of the magnetic order that is given, and can change much with that order.", "The remaining notes are on the crystal's structure and ground state.", "A real form can lie above another if it is made at high pressure or temperature. DFT can also misrank two forms, as r²SCAN puts rutile above anatase, and hcp Co above bcc.", "r²SCAN can give a metal moments that are too large, or that the real one lacks, and can choose the wrong order."], "caution": "The crystal's structure or ground state is in some doubt; see the notes after the results.", "values": {"plasma_frequency_eV": 3.12, "rms_fermi_velocity_1e5_m_per_s": 3.38, "resistivity_times_mean_free_path_1e-16_ohm_m2": 18.6, "spin_polarisation_of_current_percent": 44}, "structure": {"cell": {"a": 4.16}, "sites": [["Ti", "3c", 0, 0.5, 0.5], ["Hg", "1a", 0, 0, 0]], "relaxed_in": "r²SCAN", "starting_structure": "a calculated one from the Materials Project"}, "ground_state": {"method": "r²SCAN", "program": "dft", "energy_above_hull_meV_per_atom": 35, "magnetic_order": "ferromagnetic"}, "notes_on_the_results": {"notes": ["The mean plasma frequency is 2.65 eV for the majority spin and 1.65 eV for the minority spin, which add in squares. In these sums the two spins have 0.49 and 0.10 states per eV and atom, with root-mean-square velocities of 3.14 and 4.38 × 10⁵ m/s. With one relaxation time, the current's spin polarisation is 44%, in favour of the majority spin.", "The remaining notes are on the crystal's structure and ground state.", "The crystal lies 35 meV per atom above another structure of this formula, a measured one (COD 1523041) in space group Pm-3n."]}, "run_times": {"this_property": ["r²SCAN single point with band energies, 2 runs (4 atoms, 2,916 k-points, spin-polarised): 15 s (bands at 56 k-points) and 20 s (bands at 110 k-points) on 4 vCPUs (AMD EPYC).", "r²SCAN single point with band energies (4 atoms, 2,916 k-points, bands at 320 k-points, spin-polarised): 9 s on 16 vCPUs (AMD EPYC).", "BoltzTraP2, band interpolation and Boltzmann transport, 2 runs (4 atoms, 10 bands): 9 s (56 irreducible k-points) and 9 s (110 irreducible k-points) on 4 vCPUs (Intel Xeon).", "Together these used 5.9 vCPU-minutes."]}}